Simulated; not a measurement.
{"formula": "Ag4Br3Cl", "space_group": "Pmmn", "property": "effective masses", "method": {"name": "r²SCAN+rVV10 without spin–orbit coupling or phonons, as the bare bands' conductivity masses, averaged over each edge's carriers at 300 K", "program": "The DFT code and BoltzTraP2 26.3.1", "known_error": "In our tests against HSE06 with spin–orbit coupling, r²SCAN's mean masses were 8% off for the electrons of 12 semiconductors and 13% off for the holes of nine, which were mostly too light."}, "notes": ["A carrier's mass is the harmonic mean over directions.", "The distance to the next band is the least at one k-point, among the states within 0.1 eV of the edge.", "Spin–orbit coupling splits a degenerate valence top, and can make the holes' density-of-states mass lighter.", "Coordinates of k are in the reciprocal axes of the conventional cell.", "The remaining notes are on the crystal's structure and ground state.", "r²SCAN+rVV10 puts Cu's and Ag's filled d levels too high, so such a compound's gap is typically 1 to 2 eV too narrow, and can close."], "caution": "The crystal's structure or ground state is in some doubt; see the notes after the results.", "values": {"electron_mass_mₑ": 0.26, "electron_masses_by_direction_mₑ": {"along c": 0.24, "along b": 0.25, "along a": 0.29}, "electron_density_of_states_mass_mₑ": 0.26, "effective_density_of_conduction_states_at_300_K_per_cm3": 3.2e+18, "conduction_bottom_at": "Γ", "distance_to_the_next_conduction_band_eV": 1.29, "hole_mass_mₑ": 1.0, "hole_masses_by_direction_mₑ": {"along a": 0.4, "along c": 3.6, "along b": 5.9}, "hole_density_of_states_mass_mₑ": 3.0, "effective_density_of_valence_states_at_300_K_per_cm3": 1.3e+20, "valence_top_at": "zone-boundary point k = (0.5, 0.5, 0)", "distance_to_the_next_valence_band_eV": 0.0}, "structure": {"origin_choice": 2, "cell": {"a": 5.851, "b": 9.039, "c": 8.182}, "sites": [["Ag", "2a", 0.25, 0.25, 0.1914], ["Ag", "2b", 0.25, 0.75, 0.1321], ["Ag", "4e", 0.25, 0.0053, 0.6704], ["Br", "2a", 0.25, 0.25, 0.8608], ["Br", "4e", 0.25, 0.5124, 0.3391], ["Cl", "2b", 0.25, 0.75, 0.8194]], "relaxed_in": "r²SCAN+rVV10", "starting_structure": "a calculated one from the Alexandria database"}, "ground_state": {"method": "r²SCAN+rVV10", "program": "dft", "energy_above_hull_meV_per_atom": 67, "magnetic_order": "none"}, "notes_on_the_results": {"notes": ["Two bands meet at the valence top, to within 5 meV.", "The remaining notes are on the crystal's structure and ground state.", "The crystal's relaxation moved far from the starting structure.", "The crystal's relaxation began in space group Pmn2_1 with 16 atoms in the primitive cell, and ended within 0.03 Å of the higher symmetry of space group Pmmn."]}, "run_times": {"this_property": ["r²SCAN+rVV10 single point with band energies, 6 runs (16 atoms, 24 k-points): from 17 s (bands at 35 k-points) to 54 s (bands at 320 k-points) on 16 vCPUs (Intel Xeon), summing to 3.4 min.", "BoltzTraP2, band interpolation and Boltzmann transport (16 atoms, 11 bands, 653 irreducible k-points): 14 s on 4 vCPUs (Intel Xeon).", "Together these used 55 vCPU-minutes."]}}